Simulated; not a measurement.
{"step": "AlH(CH3)2* + RuCl2(CO)3* → AlH(CH3)2Cl* + RuCl(CO)3*", "face": "RuAl(100)", "about": "Part of a network of reactions for the thermal atomic layer deposition of RuAl on itself. The slab was cut from the crystal at rev-vdW-DF2's lattice (a = 2.993 Å), and is 8.8 Å thick, with its lowest 57% of atoms held and Al outermost. In rev-vdW-DF2 it had the lowest surface energy of 8 endings of 5 low-index faces that aren't polar, each in its smallest cell, at chemical potentials midway between those of the film's equilibria with its two neighbouring solids. In rev-vdW-DF2's tests of this slab with Cl, CO and an adatom, a finer k-mesh than the energies' moved an energy of adsorption by up to 0.02 eV (0.9%), a wider cell (where the site was the same) by 0.02 eV (0.9%), and more held layers by 0.02 eV (1.2%), where the percentages are of those energies' mean size.", "method": "Plane-wave PAW DFT in our DFT code. rev-vdW-DF2 made the structures and vibrations, from starts that learned potentials proposed, and r²SCAN+rVV10, optB88-vdW and RPBE are single points on those structures. optB88-vdW is close kin to rev-vdW-DF2, so their agreement shows little, and RPBE has no dispersion, so it binds large fragments too weakly. A star marks what is adsorbed. Each fragment is alone in its cell on a clean face, where a film that grows is crowded and rough. Energies are electronic, with no zero-point energy unless they say so. The slab is Al72Ru54, with its lowest 72 atoms held, in a cell of 1.61 nm² by 27.5 Å, with a dipole correction. Its k-mesh is 2×2 shifted for structures and 3×3 for energies, which are extrapolated from a Gaussian smearing of 0.2 eV. Each energy had a search for lower electronic states. rev-vdW-DF2's also tested for a magnet, and the other methods have spin only where it found one. Wavenumbers are with the slab held still, so by the reduced mass the stretch of a bond to one of its atoms is too low, by up to about half where that atom is much the lighter. Reactants and products are each at their lowest found, and apart, from runs that aren't among those timed here. For a metal complex that any cycle doses, a whole silane, H2, O2, O3 and N2O, that is only among the forms in which it lands from the gas. Atoms count as bonded within 1.22 times the sum of their covalent radii plus 0.1 Å, and hollows of different stacking aren't told apart.", "search": "The learned potential PET-MAD began 36 scans and 80 guesses with the bonds half made, and refined the lowest, which it also tried at 24 other places. Another learned potential climbed from 32 copies of the lowest tops. DFT tried 1 of the lowest paths, and a lower one may exist. Moves between sites and conformers are taken to be faster than the step. One calculator jumped between all these structures, which is the likely cause of any warning on its trajectory's energy.", "known_errors": ["Against 15 barriers of small molecules on Ru, Rh, Ir and NiAl, derived from measurements (three are those of functionals that match molecular beams, one of them RPBE), the mean absolute error was 0.41 eV (46% of the mean size) in rev-vdW-DF2, 0.50 (55%) in r²SCAN+rVV10, 0.35 (39%) in optB88-vdW and 0.16 (18%) in RPBE. On average rev-vdW-DF2 put the 7 from the gas 0.56 eV (77%) too low, the 5 splittings on the surface 0.29 eV (31%) too low and the 3 recombinations 0.28 eV (22%) too high. In rev-vdW-DF2, 29 differences between them of over 0.2 eV (0.87 on average) were 58% off, and 86% had the right sign. So rev-vdW-DF2 missed our pass mark (0.2 eV and 25%, with differences under 50% off and 85% right in sign). RPBE met it. Trends between faces are barely tested. No measured case had a halogen, a precursor or a large ligand, or was on Mo or a silicide.", "In all 26 whole reactions that were checked against tabulated enthalpies (of metal halides, carbonyls and RuO₄), all four methods put the way from the gaseous precursor to the film too far uphill, by a mean 1.6 to 1.9 eV a molecule (47% to 57% of the mean size). Their spread doesn't show this error, and how it's shared among the steps is unknown.", "A random 162 steps were searched again on PET-MAD alone, about three times as hard and from another seed. In rev-vdW-DF2 its top was over 0.1 eV lower (about 14% of a typical barrier) in 24, and that much higher in 11. Only 10 of the lower ones were converged saddles that lead to the products, and those were at most 0.5 eV lower.", "As a test of the program alone, VASP made r²SCAN+rVV10 single points on the same structures for 1099 steps of smaller fragments without spin. Its barriers differed from our DFT code's by a mean 0.004 eV (0.6% of their mean size), and by at most 0.03."], "outcome": "On the lowest proposed path DFT couldn't converge this step's saddle, so the barrier is only an estimate, which may be too high or too low. The top is no stationary point: DFT relaxed it with its reacting coordinates held where PET-MAD's path was highest, and with springs on any other bond within the adsorbate that was about to part. Its distances from the slab were held too, as a first relaxation slid away from that point or was otherwise unsound. ", "reaction_energy_eV": {"rev-vdW-DF2": -0.78, "r²SCAN+rVV10": -0.77, "optB88-vdW": -0.64, "RPBE": -0.35, "range": "0.43 eV, 68% of their mean size (0.14 eV without RPBE)", "signs": "agree"}, "in_rev-vdW-DF2": {"apart": {"AlH(CH3)2*": "Al to 4 Al and 1 Ru; C to 1 Al; H to 1 Al", "RuCl2(CO)3*": "Ru to 1 Al; O to 1 Al; Cl to 1 Al (×2)", "AlH(CH3)2Cl*": "Al to 4 Al and 1 Ru; C to 1 Al; Cl to 1 Al; H to 1 Al", "RuCl(CO)3*": "Ru to 3 Al and 1 Ru; C to 4 Al and 1 Ru; O to 2 Al; Cl to 1 Al"}, "at_the_top": {"bonds_to_the_slab_Å": {"Al1–Al(s)": [2.57, 2.58, 2.9, 2.97], "Al1–Ru(s)": [2.65], "C2–Al(s)": [2.18], "H10–Al(s)": [1.75], "Ru11–Al(s)": [2.72, 2.82], "C14–Al(s)": [2.38], "Cl18–Al(s)": [2.22], "Cl19–Al(s)": [2.22]}, "own_bonds_Å": {"Al1–C2": 2.09, "Al1–C6": 1.98, "Al1–H10": 1.74, "Ru11–C12": 1.92, "C12–O13": 1.15, "Ru11–C14": 1.86, "C14–O15": 1.18, "Ru11–C16": 1.88, "C16–O17": 1.17, "Ru11–Cl19": 2.7}, "bader_charge_e": -2.69, "bader_charges_e": {"Al1": 2.11, "C2": -0.96, "C6": -0.72, "Ru11": 0.33, "C12": 0.96, "O13": -1.1, "C14": 0.56, "O15": -1.13, "C16": 0.73, "O17": -1.15, "Cl18": -0.83, "Cl19": -0.78}, "work_function_eV": {"clean": 3.39, "with_it": 4.53}, "d_band_centre_of_the_bonded_atoms_when_clean_eV": -1.23, "largest_move_of_a_slab_atom_Å": 0.27, "wavenumbers_cm-1": "37i 25i 32 49 50 62 76 77 82 91 99 100 108 128 133 146 158 195 211 214 242 255 262 267 304 305 372 389 424 466 472 508 511 525 575 605 615 638 667 692 1186 1221 1305 1326 1369 1383 1391 1399 1810 1888 1999 2904 2914 2958 2969 2993 3008", "structure_Å": "Al1 0.00 0.00 1.66; C2 -1.96 0.29 2.35; H3 -1.97 1.32 2.73; H4 -3.01 -0.01 2.19; H5 -1.68 -0.39 3.18; C6 1.19 0.83 3.01; H7 1.05 0.34 3.99; H8 0.95 1.90 3.13; H9 2.27 0.77 2.78; H10 0.14 -1.73 1.84; Ru11 -2.39 7.13 2.30; C12 -2.28 6.42 4.08; O13 -2.21 6.08 5.18; C14 -4.23 6.99 2.44; O15 -5.33 7.09 2.87; C16 -2.18 8.95 2.74; O17 -2.36 9.99 3.25; Cl18 -1.80 3.89 2.34; Cl19 0.27 6.69 2.36; Ru(s) 0.15 0.20 -0.97; Al(s) -2.08 0.22 0.17; Al(s) 0.16 2.44 -0.03; Al(s) 2.36 0.22 0.00; Al(s) 0.16 -2.06 0.13; Al(s) -1.96 8.72 0.12; Al(s) -4.06 6.55 0.11; Al(s) -1.95 4.38 0.17; Al(s) 0.21 6.58 0.14"}}, "notes": ["Whatever has over nine atoms other than H is in a wider cell than the rest. Each energy is taken against its own cell's clean slab."], "run_times": ["a search for a fragment's poses with the learned potential PET-MAD (136 atoms): 1,390 s on 16 vCPUs (Intel Xeon).", "a search for a step's saddles with the learned potential PET-MAD (145 atoms): 4,503 s on 16 vCPUs (Intel Xeon).", "rev-vdW-DF2 search for a saddle and its ends in our DFT code, with the learned potential PET-MAD choosing the steps, 3 runs (145 atoms): 2,014 to 2,611 s each on 16 vCPUs (AMD EPYC, Intel Xeon).", "rev-vdW-DF2 relaxation of a slab in our DFT code (126 atoms): 84 s on 16 vCPUs (AMD EPYC).", "rev-vdW-DF2 single point on a slab in our DFT code, with a search for lower electronic states, 3 runs (126 to 145 atoms): 52 to 442 s each on 16 vCPUs (AMD EPYC).", "r²SCAN+rVV10 single point on a slab in our DFT code, with a search for lower electronic states, 2 runs (126 to 145 atoms): 325 to 327 s each on 16 vCPUs (AMD EPYC).", "optB88-vdW single point on a slab in our DFT code, with a search for lower electronic states, 2 runs (126 to 145 atoms): 91 to 130 s each on 16 vCPUs (AMD EPYC).", "RPBE single point on a slab in our DFT code, with a search for lower electronic states, 2 runs (126 to 145 atoms): 63 to 95 s each on 16 vCPUs (AMD EPYC).", "searches for saddles and their ends with a learned potential, and not DFT (145 atoms): 42 s on one shared H100.", "rev-vdW-DF2 relaxation of a held top in our DFT code, with the learned potential PET-MAD choosing the steps (145 atoms): 265 s on 16 vCPUs (AMD EPYC).", "rev-vdW-DF2 force constants of an adsorbate by finite differences in our DFT code, 4 runs (145 atoms): 645 to 1,106 s each on 16 vCPUs (AMD EPYC, Intel Xeon)."]}